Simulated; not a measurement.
{"formula": "ScPd5Au2", "space_group": "Pbam", "property": "Bader charges", "method": {"name": "r²SCAN, with Bader's analysis of the density", "program": "our DFT code", "known_error": "In our tests on over 100 crystals, our DFT code's and VASP's mean charges of an element differed by 0.01 e in the median, and by about 0.3 e at most, in perchlorates, where our DFT code's match a calculation with all the electrons."}, "notes": ["Sites are numbered by element in the order of the structure's list, and are given only where an element's atoms differ by 0.05 e or more.", "A Bader charge is not an oxidation state: in a salt it's usually smaller, and in an alloy it also counts how the atoms share the space.", "Our own script averages the atoms' charges, and gives any maximum of the density on a bond between two like atoms of a non-metal or metalloid to those atoms.", "Electrons between the atoms, as in an electride, count as an atom's unless the density has a maximum there.", "The values leave out spin–orbit coupling."], "structure": {"cell": {"a": 5.603, "b": 11.21, "c": 4.056}, "sites": [["Sc", "2a", 0, 0, 0], ["Pd", "2c", 0, 0.5, 0], ["Pd", "4g", 0.0169, 0.2461, 0], ["Pd", "4h", 0.2352, 0.8786, 0.5], ["Au", "4h", 0.233, 0.6278, 0.5]], "relaxed_in": "r²SCAN", "starting_structure": "a calculated one from the Open Quantum Materials Database"}, "values": {"mean_charges_e": {"Sc": 1.7, "Pd": -0.18, "Au": -0.39}, "charges_of_unlike_sites_e": {"Pd1": -0.2, "Pd2": -0.13, "Pd3": -0.22}, "mean_basin_volumes_Å3": {"Sc": 9.7, "Pd": 16.2, "Au": 18.4}}, "ground_state": {"method": "r²SCAN", "program": "our DFT code", "energy_above_hull_meV_per_atom": 3, "magnetic_order": "none"}, "run_times": {"this_property": ["Our DFT code, r²SCAN single point with Bader charges (16 atoms, 378 k-points): 26 s on 16 vCPUs (Intel Xeon)."]}}